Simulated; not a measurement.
{"formula": "Pd3AgSb8", "space_group": "R-3", "property": "electric field gradients and quadrupole couplings", "method": {"name": "r²SCAN", "program": "our DFT code", "known_error": "In our tests on 74 crystals, 83 quadrupole couplings of various elements lay typically 10% from the measured ones, and within 25% four times in five, though small ones can be far off."}, "notes": ["The gradients are for atoms at rest. Vzz is the tensor's principal value of largest size. A coupling is the size of eQVzz/h, for the isotope's tabulated quadrupole moment Q (Stone, IAEA, INDC(NDS)-0833, 2021). A site's number counts its element's sites in the structure's order.", "Spin–orbit coupling is left out, which can move the gradients at and beside Sb. In our tests it moved some heavy elements' by next to nothing, and Bi's in Bi₂Se₃ by over half.", "The gradient at Pd is what is left of large parts that cancel. In our repeats of gradients over 0.3 × 10²¹ V/m² that passed our other checks, our DFT code's and VASP's sizes differed by over a quarter at 3 of 36 sites of Pd and 12 of 55 of Pt."], "caution": "Some of these results are doubtful; see the notes after them.", "values": {"sites": {"Pd": {"Vzz_1e21_V_per_m2": -2.0, "asymmetry": 0.17, "isotope": "105Pd", "quadrupole_coupling_size_MHz": 31.8, "highest_NQR_line_MHz": 9.5}, "Ag": {"Vzz_1e21_V_per_m2": null}, "Sb1": {"Vzz_1e21_V_per_m2": 4.04, "asymmetry": 0.0, "Vzz_axis": "along c (towards a neighbouring Sb)", "isotope": "121Sb", "quadrupole_coupling_size_MHz": 53.0, "highest_NQR_line_MHz": 15.9}, "Sb2": {"Vzz_1e21_V_per_m2": -5.85, "asymmetry": 0.49, "Vzz_axis": "at 33° to its shortest bond (to Pd)", "isotope": "121Sb", "quadrupole_coupling_size_MHz": 76.8, "highest_NQR_line_MHz": 22.1}}}, "structure": {"cell": {"a": 9.302, "c": 11.421}, "sites": [["Pd", "9d", 0.5, 0, 0.5], ["Ag", "3b", 0, 0, 0.5], ["Sb", "6c", 0, 0, 0.1254], ["Sb", "18f", 0.0016, 0.2582, 0.6281]], "relaxed_in": "r²SCAN", "starting_structure": "a guess, made by putting other elements into another crystal's structure, and relaxing or resizing it with learned potentials"}, "ground_state": {"method": "r²SCAN", "program": "our DFT code", "energy_above_hull_meV_per_atom": 42, "magnetic_order": "none"}, "notes_on_the_results": {"notes": ["In 10²¹ V/m², Vzz comes out as −0.12 (asymmetry 0.00) at Ag. That isn't given as a value, since it changes much with the k-points.", "By Löwdin's projections, Sb1's p orbital along the axis of Vzz holds 1.01 electrons, and the two across it 1.13 each on average; Sb2's p orbital along the axis of Vzz holds 1.14 electrons, and the two across it 1.08 each on average. These counts move charge from anions to cations, so they compare only between sites with like neighbours, and to about 0.03 electron. In our tests an imbalance of under 0.2 electron followed the gradient poorly.", "At Pd, a coarser mesh of k-points may change the gradient by up to a quarter, or by 0.04 × 10²¹ V/m² where it is small."]}, "run_times": {"this_property": ["Our DFT code, r²SCAN single point with electric field gradients, 2 runs (12 atoms): 7 s (324 k-points) and 25 s (686 k-points) on 16 vCPUs.", "Our DFT code, r²SCAN single point (12 atoms, 324 k-points): 21 s on 16 vCPUs (Intel Xeon).", "Together these used 14 vCPU-minutes."]}}